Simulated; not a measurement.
{"material": "amorphous Ta₅₅La₁₈Nb₁₆Hf₁₁ oxide", "nominal_atomic_percent": {"Hf": 3.37, "La": 5.51, "Nb": 4.9, "O": 69.37, "Ta": 16.85}, "how_its_cells_were_made": "The learned potential PET-MAD-S 1.6 cooled 6 melts of about 101 atoms (starting temperature 3900 to 4500 K) at 87 to 99 K/ps, with its pressure corrected to DFT's, to 45% of their starting temperature, and then to 300 K in a few ps. VASP, in r²SCAN+rVV10 without spin, then relaxed each glass's atoms and volume at 0 K. Springs kept the hot anions from pairing. So fast a quench leaves more disorder than a real glass has, and the composition may really crystallise or unmix.", "cell": "Number 6 of 6. One cell's values scatter about the glass's.", "atoms_in_the_cell": {"Hf": 3, "La": 6, "Nb": 5, "O": 70, "Ta": 17}, "structure": {"method": "A learned potential's quench, last relaxed in r²SCAN+rVV10 by our DFT code.", "cubic_cell_side_angstrom": 11.233, "positions_angstrom": {"Hf": [[3.48, 2.73, 8.98], [3.91, 4.12, 0.55], [0.48, 3.84, 9.73]], "La": [[5.45, 7.48, 9.97], [10.69, 9.91, 0.12], [8.45, 1.89, 10.97], [10.24, 7.17, 6.79], [9.73, 7.42, 2.94], [1.29, 1.66, 6.29]], "Nb": [[7.84, 4.69, 8.87], [3.0, 8.73, 1.34], [9.68, 10.73, 7.95], [7.15, 9.19, 4.73], [2.9, 10.23, 9.55]], "O": [[5.93, 5.49, 8.61], [8.68, 5.97, 7.88], [2.82, 10.84, 7.58], [3.48, 9.33, 5.68], [4.04, 4.55, 2.63], [7.46, 4.0, 10.85], [6.19, 9.07, 6.38], [7.63, 11.01, 4.62], [1.56, 10.97, 4.91], [1.81, 8.02, 7.53], [4.66, 9.41, 8.65], [3.67, 0.83, 9.74], [2.5, 3.92, 10.3], [2.78, 6.05, 0.7], [8.31, 0.51, 7.2], [1.11, 5.78, 6.03], [2.99, 8.42, 10.4], [3.54, 10.49, 0.23], [7.54, 2.34, 5.41], [1.29, 8.11, 0.77], [11.01, 9.51, 2.62], [2.51, 10.1, 2.52], [9.73, 0.16, 9.66], [5.6, 4.31, 5.11], [5.64, 0.52, 6.88], [1.41, 2.45, 8.54], [6.4, 0.88, 10.66], [7.82, 1.93, 2.78], [0.44, 8.49, 5.25], [3.27, 2.34, 5.3], [8.14, 9.58, 2.66], [10.39, 0.64, 3.77], [7.01, 4.43, 2.59], [4.81, 8.2, 1.04], [1.93, 3.75, 1.6], [9.22, 9.01, 8.01], [5.67, 10.88, 1.59], [2.15, 4.41, 4.12], [0.58, 6.04, 2.98], [4.22, 6.34, 6.59], [4.8, 2.89, 10.5], [7.25, 7.17, 1.75], [3.01, 7.5, 2.95], [1.03, 5.53, 8.66], [7.9, 6.36, 10.32], [0.39, 5.49, 11.15], [8.02, 2.61, 8.7], [9.66, 7.92, 0.61], [1.14, 10.33, 9.71], [9.26, 5.46, 1.18], [0.15, 10.71, 7.06], [9.9, 5.76, 4.83], [9.15, 0.21, 1.22], [9.78, 4.54, 9.62], [1.72, 1.74, 3.27], [8.63, 8.1, 4.99], [3.3, 4.26, 7.51], [6.93, 9.06, 11.01], [5.19, 2.79, 7.74], [5.42, 5.51, 0.33], [5.88, 8.7, 3.54], [3.21, 6.4, 9.21], [5.17, 2.11, 3.61], [7.13, 4.07, 7.08], [10.77, 3.49, 3.05], [11.15, 7.55, 9.77], [10.97, 2.72, 0.07], [3.95, 2.14, 1.49], [11.06, 3.3, 5.8], [0.63, 0.6, 1.4]], "Ta": [[8.7, 0.29, 3.05], [0.52, 2.57, 1.79], [0.13, 4.66, 4.61], [4.79, 0.85, 0.28], [2.41, 5.8, 2.62], [6.51, 9.12, 1.55], [5.2, 4.68, 6.96], [1.65, 6.8, 10.34], [2.46, 6.14, 7.36], [0.87, 10.91, 3.11], [3.3, 2.82, 3.54], [1.61, 9.49, 6.22], [9.82, 6.37, 10.81], [7.23, 5.43, 1.0], [6.63, 3.12, 3.93], [4.71, 10.13, 6.92], [6.99, 1.98, 7.18]]}}, "density": {"method": "The volume that VASP's r²SCAN+rVV10 gave after the learned potential's quench.", "known_error": "It was 4% from the measured density (root mean square) in 45 oxide glasses and dense films.", "g_per_cm3": 7.06}, "thermal_conductivity": {"method": "Calculated by the harmonic theory of Allen and Feldman, in r²SCAN+rVV10 without spin, by our plane-wave PAW DFT code. That relaxed the cell's atoms again at its volume, to 0.003 eV/Å, and found its force constants by perturbation theory, at 500 eV and Γ. They were interpolated to 4×4×4 wavevectors, with the long-ranged forces of the Born charges. A mode's diffusivity sums its couplings to the others by the heat flux, and we gave that sum's delta function a Gaussian's standard deviation of 1.1 meV, which is four spacings of the lower half of the modes. The modes have Bose–Einstein statistics, and the structure is frozen at every temperature. Anharmonicity, the long free paths of sound waves, any electrons' heat and a film's interfaces are left out.", "known_error": "It usually reads low, and it failed its check on films. For about 55 bulk oxide glasses at room temperature, it gave a median 0.8 of the measured value, and 0.65 to 1.1 for eight in ten. About a quarter of those were measured as diffusivities, which we multiplied by our own heat capacities. For 19 oxide and nitride films the median was 0.8 too, but that range was 0.5 to 1.6, and it predicted the changes between one laboratory's films no better than assuming none. In–Zn and In–Ga–Zn oxides read 0.45 to 0.75, and no oxide of Hf or Zr could be checked. Other temperatures are nearly unchecked, and the cold values can be much lower still, as Si₃N₄'s was at 100 K.", "at_300_k_w_per_m_k": 0.647, "along_x_y_and_z_at_300_k_w_per_m_k": [0.644, 0.68, 0.616], "by_temperature_w_per_m_k": {"100 K": 0.337, "150 K": 0.452, "200 K": 0.537, "250 K": 0.6, "300 K": 0.647, "400 K": 0.707, "500 K": 0.742, "600 K": 0.764}}, "dielectric_response": {"method": "Perturbation theory in r²SCAN+rVV10 by our DFT code, on a shifted 2×2×2 mesh, with the ions' part from the harmonic modes at Γ. One soft mode can dominate that part in a cell.", "known_error": "These weren't themselves checked against measurements. In 356 oxide cells both constants were a median 2% above those of a method in VASP, whose static constant erred by about 25% against measured oxides. That one was 1.6 to 1.8 times too high for five of nine films with much La or Zr, and only 0.4 to 0.6 of the four highest measured constants, those of Nb₂O₅, SrTa₂O₆, LaLuO₃ and a bismuth borate.", "electronic_dielectric_constant": 4.25, "static_dielectric_constant": 18.2, "mean_born_charges_e": {"Hf": 4.87, "La": 4.56, "Nb": 5.35, "O": -2.4, "Ta": 5.84}}, "run_times": ["r²SCAN+rVV10 relaxation, perturbation theory with a field and Allen–Feldman sums in our DFT code (101 atoms): 767 s on 16 vCPUs (AMD EPYC)."]}